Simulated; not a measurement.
{"formula": "BaSr2I6", "space_group": "C2/m", "property": "refractive index and optical absorption", "method": {"name": "r²SCAN+rVV10 by independent particles, moved to HSE06's gap, without excitons, local fields, phonons or spin–orbit coupling", "program": "dft", "known_error": "In our tests on 54 crystals with direct gaps over 1.2 eV, it missed the refractive index measured below the gap by 3% on average, while Abbe numbers were about a quarter too high, and absorption near the edge was often only half the measured."}, "notes": ["Local fields would lower the index and the absorption most for light polarised perpendicular to its layers. In our tests on four layered semiconductors, that index less the one within the layers was 0.2 to 0.6 too high, so a large birefringence may be half the real one, and a small one many times too small or of the wrong sign. If p, d or f levels of I form a band edge, spin–orbit coupling mixes them, which can brighten a weak or forbidden transition, though not one that parity forbids, and can shrink the spread between polarisations.", "The onsets rest on HSE06's gap, which is too narrow in such halides, and leave out excitons, which lower a real edge and so take back part of that error. In our tests on five, that gap lay from 1.5 eV under the measured edge of absorption to 0.3 above it.", "The remaining notes are on the crystal's structure and ground state.", "The gap of a halide in r²SCAN+rVV10 is typically 25 to 35% too narrow, by our tests.", "With spin–orbit coupling a gap in r²SCAN+rVV10 is usually too narrow, so it needn't be nearer the real one than the gap without."], "caution": "Some of these results are doubtful; see the notes after them.", "values": {"refractive_index_at_long_wavelengths": 1.87, "electronic_permittivity": 3.49, "refractive_index_at_589_nm": 1.92, "refractive_index_at_589_nm_by_polarisation": {"at 42° from a": 1.9, "along b": 1.93, "at 46° from c": 1.93}, "birefringence_at_long_wavelengths": 0.024, "birefringence_at_589_nm": 0.025, "abbe_number": 24, "onset_of_direct_absorption_at_1_per_μm_eV": 4.94, "onset_above_band_gap_eV": 0.5, "onset_of_direct_absorption_at_10_per_μm_eV": 5.29, "direct_absorption_at_589_nm_per_μm": 0, "efficiency_of_an_ideal_solar_cell_0.5_μm_thick_by_direct_absorption_percent": 0.0}, "structure": {"cell": {"a": 19.572, "b": 4.892, "c": 8.907, "beta": 94.04}, "sites": [["Ba", "2a", 0, 0, 0], ["Sr", "4i", 0.3326, 0, 0.657], ["I", "4i", 0.1652, 0, 0.5929], ["I", "4i", 0.1741, 0, 0.0962], ["I", "4i", 0.4991, 0, 0.7316]], "relaxed_in": "r²SCAN+rVV10", "starting_structure": "a calculated one from the Alexandria database"}, "ground_state": {"method": "r²SCAN+rVV10", "program": "dft", "energy_above_hull_meV_per_atom": 47, "magnetic_order": "none"}, "notes_on_the_results": {"notes": ["Every transition is moved up by 0.57 eV, which makes the least direct gap 4.54 eV, as in HSE06. The band gap in HSE06 is 4.44 eV, and without phonons nothing is absorbed between the two.", "The transition across r²SCAN+rVV10's least direct gap, at Γ, is weak: its Kane energy 2|p|²/m is 0.15 eV, as a mean over polarisations. The first transition at that point whose mean Kane energy is 1 eV or more lies 0.47 eV higher.", "Direct absorption that is under 1 per μm, but can still matter in a thick piece, begins at the least direct gap of 4.54 eV.", "Some polarisation reaches 1 per μm at 4.77 eV, and at 5.03 eV all of them do, a spread of 0.26 eV. The first polarisation lies along c and the last along b, 90° apart.", "Up to 12 eV, the mean ε₂, smoothed by 0.1 eV, has a peak of 6.6 at 7.8 eV.", "Spin–orbit coupling, which is left out, narrows the least direct gap by 0.26 eV, and may move the onsets by as much.", "The remaining notes are on the crystal's structure and ground state.", "Another structure of this formula, one from the Materials Project in space group C2/c, lies 17 meV per atom below the crystal."]}, "run_times": {"this_property": ["HSE06 single point with band energies (9 atoms, 15 k-points, bands at 4 k-points): 16 s on 16 vCPUs (Intel Xeon).", "r²SCAN+rVV10 single point with independent-particle optics (9 atoms, 48 k-points, 151 bands, k·p interpolation between the k-points): 96 s on 4 vCPUs (Intel Xeon).", "r²SCAN+rVV10 single point with independent-particle optics (9 atoms, 48 k-points, 1 k-point for the optics, 46 empty bands): 61 s on 4 vCPUs (Intel Xeon).", "Together these used 15 vCPU-minutes."]}}